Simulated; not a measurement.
{"formula": "BaAlF5", "space_group": "P2_12_12_1", "property": "Seebeck coefficient against doping and temperature", "of": {"carriers": "electrons"}, "method": {"name": "Boltzmann equation at a constant relaxation time, on HSE06's bands with spin–orbit coupling, as our own script fitted them to its levels and r²SCAN's", "program": "The DFT code and BoltzTraP2 26.3.1"}, "notes": ["BoltzTraP2 interpolated the bands from 88 k-points that symmetry leaves distinct, and misses further points near the edges by about 1 meV.", "Each mass is that of one parabolic band with as many electrons and the same conductivity or Seebeck coefficient.", "The values without an axis are for grains of all orientations side by side.", "While one sign of carrier conducts, the coefficient depends on how the relaxation time changes with energy, and not on its length. The second set of values has scattering in proportion to the density of states, which in doped crystals missed measurements by more, nearly always falling short, and sometimes had the wrong sign.", "The highest power factor is sought among the dopings of 10¹⁷ to 10²¹ per cm³ that give the coefficient the carriers' own sign, and leave the Fermi level within 0.5 eV of the gap.", "Doping only moves the Fermi level in the static crystal's bands, which is crude at 10²¹ per cm³. Phonon drag and polarons are left out, and whether the crystal can be so doped or so heated isn't calculated.", "The remaining notes are on the crystal's structure and ground state.", "The gap of a halide in r²SCAN is typically 25 to 35% too narrow, by our tests."], "caution": "Some of these results are doubtful; see the notes after them.", "structure": {"cell": {"a": 4.873, "b": 5.625, "c": 13.695}, "sites": [["Ba", "4a", 0.2272, 0.1592, 0.3422], ["Al", "4a", 0.1787, 0.1492, 0.0841], ["F", "4a", 0.0269, 0.8444, 0.4988], ["F", "4a", 0.0495, 0.8999, 0.0197], ["F", "4a", 0.1074, 0.6492, 0.3318], ["F", "4a", 0.15, 0.0484, 0.667], ["F", "4a", 0.2008, 0.5954, 0.6483]], "relaxed_in": "r²SCAN", "starting_structure": "a measured one from the Crystallography Open Database"}, "values": {"net_doping_per_cm3": [1e+18, 1e+19, 1e+20, 1e+21], "seebeck_coefficient_microvolt_per_K": {"300 K": [-401, -211, -68, null], "600 K": [-492, -296, -124, null], "900 K": [-545, -348, -164, null]}, "seebeck_coefficient_with_scattering_by_density_of_states_microvolt_per_K": {"300 K": [-353, -169, -43, null], "600 K": [-443, -249, -88, null], "900 K": [-496, -300, -123, null]}, "seebeck_coefficient_by_axis_microvolt_per_K": {"a": {"300 K": [-402, -211, -67, null], "600 K": [-492, -296, -124, null], "900 K": [-546, -349, -166, null]}, "b": {"300 K": [-402, -211, -68, null], "600 K": [-492, -296, -124, null], "900 K": [-546, -349, -165, null]}, "c": {"300 K": [-401, -210, -68, null], "600 K": [-491, -296, -124, null], "900 K": [-543, -346, -161, null]}}, "conductivity_over_relaxation_time_1e18_per_ohm_m_s": {"300 K": [0.057, 0.57, 5.4, null], "600 K": [0.056, 0.55, 5.4, null], "900 K": [0.054, 0.54, 5.3, null]}, "conductivity_over_relaxation_time_by_axis_1e18_per_ohm_m_s": {"a": {"300 K": [0.059, 0.58, 5.6, null], "600 K": [0.057, 0.57, 5.6, null], "900 K": [0.056, 0.56, 5.5, null]}, "b": {"300 K": [0.057, 0.57, 5.4, null], "600 K": [0.055, 0.55, 5.4, null], "900 K": [0.054, 0.54, 5.3, null]}, "c": {"300 K": [0.056, 0.55, 5.2, null], "600 K": [0.054, 0.54, 5.2, null], "900 K": [0.053, 0.52, 5.1, null]}}, "fermi_level_above_the_conduction_band_bottom_eV": {"300 K": [-0.06, 0.01, 0.15, null], "600 K": [-0.17, -0.04, 0.14, null], "900 K": [-0.3, -0.11, 0.11, null]}, "conductivity_mass_in_electron_masses": {"300 K": [0.49, 0.5, 0.52, null], "600 K": [0.51, 0.51, 0.52, null], "900 K": [0.52, 0.52, 0.53, null]}, "seebeck_mass_in_electron_masses": {"300 K": [0.49, 0.49, 0.5, null], "600 K": [0.49, 0.49, 0.51, null], "900 K": [0.5, 0.5, 0.5, null]}, "highest_power_factor_over_relaxation_time_1e10_W_per_m_K2_s": {"300 K": 2.9, "600 K": 8.3, "900 K": 15}, "doping_at_that_power_factor_per_cm3": {"300 K": 3e+19, "600 K": 1e+20, "900 K": 1e+20}, "seebeck_coefficient_at_that_power_factor_microvolt_per_K": {"300 K": -137, "600 K": -126, "900 K": -140}, "gap_of_these_bands_eV": 10.01}, "ground_state": {"method": "r²SCAN", "program": "dft", "energy_above_hull_meV_per_atom": 0, "magnetic_order": "none"}, "notes_on_the_results": {"notes": ["The bands are r²SCAN's, corrected by a fit to HSE06's own levels at 36 k-points. Near the edges the fit misses a point that is left out of it by about 1 meV, on average.", "The bands have a gap of 10.01 eV, against a gap of 8.70 eV in r²SCAN with spin–orbit coupling.", "Within 0.3 eV of their bottom, the conduction bands have minima at Γ (one valley). Near the valence band's top the fit misses one of HSE06's own levels by 34 meV.", "A null Seebeck coefficient at one doping is where the Fermi level would lie over 0.5 eV beyond the gap, which wasn't calculated."], "on_the_method": {"known_error": "In our only tests with gaps over 1 eV in r²SCAN, on three oxides and TiCoSb, whose gaps reach 2.2 eV, it fell short of all 14 measured coefficients, typically by a third."}}, "run_times": {"this_property": ["r²SCAN+SOC single point with band energies, 4 runs (28 atoms, 24 k-points): from 38 s (bands at 6 k-points) to 83 s (bands at 38 k-points) on 16 vCPUs (AMD EPYC), summing to 4.3 min.", "Gaussian-process model of a hybrid's correction to the bands, 3 runs: 1 to 2 s each on 4 vCPUs (AMD EPYC), summing to 4 s.", "HSE06+SOC single point with band energies, 4 runs (28 atoms, 12 k-points, light settings): from 2.7 min (bands at 6 k-points) to 5.7 min (bands at 9 k-points) on 32 vCPUs (AMD EPYC), summing to 16 min.", "BoltzTraP2, band interpolation and Boltzmann transport (28 atoms, 60 bands, 88 irreducible k-points): 7 s on 4 vCPUs (AMD EPYC).", "BoltzTraP2, band interpolation and search for valleys (28 atoms, 60 bands, 88 irreducible k-points): 2 s on 4 vCPUs (AMD EPYC).", "Together these used 9.5 vCPU-hours."]}}